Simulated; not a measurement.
{"series": "On amorphous HfF₄, a compound of Al hands one Cl to one Hf atom, and leaves with one of the surface's halogen atoms", "what_changes": "the ligands that stay", "about": "These values are gathered from the members' own records, and the series may have further members that aren't given here. A pair of members is compared in the methods that have both. The methods disagree on it if two put it in opposite orders, each by more than any stated margin, and it's otherwise too close to tell if one is within that margin. Signs are counted likewise. A percentage is null where the mean size is within the margin. Agreement between methods doesn't show that they're right.", "quantities": [{"quantity": "the largest rise on the whole way from the reactants to the products, any desorption included, in eV", "methods_and_checks": ["A model of a step in thermal atomic layer etching. Materials and reagents are varied systematically, so this pair needn't be a known or workable etch. A star marks what is bound to the surface. Each gas is the one written molecule, though some would condense or form dimers, as those of Al and Ga do strongly. Plane-wave PAW DFT on slabs in the DFT code, with no zero-point terms. A learned potential proposed the structures, r²SCAN+rVV10 converged them, and any other method is a single point on those. This sort missed our check against the temperatures at which chlorosilanes begin to exchange Cl for F on fluoride powders, which tests only an order. Over 14 cases, the path's highest point over the free reagent in r²SCAN+rVV10 put 16 of 22 like pairs (73%) in the measured order, where the mark was 75% and chance gives 50%. No other reagent or sort of surface was tested. Si(CH₃)₄, which doesn't react, lay above SiCl₄ on 5 of the 5 fluorides that have both values, where the mark was 5 of 6. No single step's measured barrier was found. RPBE has no dispersion term, so can put a state that dispersion binds, as it does a large adsorbed molecule, far too high. The methods' agreement is therefore also counted without it. A search with twice the effort and another seed led DFT to a highest saddle or a product over 0.1 eV lower in 8 of 28 repeated cases (by up to 1.19 eV), and to another sort of outcome in 3. On bare oxides alone, it found a lower one in 4 of 7. "], "members": [{"member": "AlCl(CH₃)₂", "note": "F* + AlCl(CH₃)₂ → Cl* + AlF(CH₃)₂. Al goes to a terminal F of the same Hf atom. In r²SCAN+rVV10 it is the leaving molecule's desorption (with any later settling of the surface), after the exchange, from the most strongly bound state that was found, into which no path was calculated. Along the path alone it's 1.81 eV. No saddle was found on its path. Its own record lists a doubt.", "r²SCAN+rVV10": 2.03, "HSE06-D3(BJ)": 1.88, "rev-vdW-DF2": 1.61, "RPBE": 0.8, "ωB97M-V": 2.01}, {"member": "AlCl₂(CH₃)", "note": "F* + AlCl₂(CH₃) → Cl* + AlFCl(CH₃). Al goes to a terminal F of the same Hf atom. The Al–F bond is already made at the path's start, and its forming may have a barrier. In r²SCAN+rVV10 this path's own products lie 1.8 eV above the saddle. Its path's highest saddle is another motion's. In r²SCAN+rVV10 it is the leaving molecule's desorption (with any later settling of the surface), after the exchange, from the most strongly bound state that a separate search found, into which no path was calculated. Along the path alone it's 1.82 eV. Its own record lists a doubt.", "r²SCAN+rVV10": 2.15, "HSE06-D3(BJ)": 1.97, "rev-vdW-DF2": 1.68, "RPBE": 0.84, "ωB97M-V": 2.14}], "agreement": {"margin": 0.03, "all methods but RPBE": {"on_each_member's_sign": {"agree": 2, "disagree": 0}, "on_each_pair's_order": {"agree": 1, "disagree": 0}}, "all methods": {"on_each_member's_sign": {"agree": 2, "disagree": 0}, "on_each_pair's_order": {"agree": 1, "disagree": 0}}, "HSE06-D3(BJ) against r²SCAN+rVV10": {"on_each_member's_sign": {"agree": 2, "disagree": 0}, "on_each_pair's_order": {"agree": 1, "disagree": 0}, "mean_difference": -0.165, "mean_absolute_difference_as_percent_of_the_mean_size": 7.9, "mean_absolute_difference_in_changes_between_members_as_percent_of_their_mean_size": 25.0}, "rev-vdW-DF2 against r²SCAN+rVV10": {"on_each_member's_sign": {"agree": 2, "disagree": 0}, "on_each_pair's_order": {"agree": 1, "disagree": 0}, "mean_difference": -0.445, "mean_absolute_difference_as_percent_of_the_mean_size": 21.3, "mean_absolute_difference_in_changes_between_members_as_percent_of_their_mean_size": 41.7}, "ωB97M-V against r²SCAN+rVV10": {"on_each_member's_sign": {"agree": 2, "disagree": 0}, "on_each_pair's_order": {"agree": 1, "disagree": 0}, "mean_difference": -0.015, "mean_absolute_difference_as_percent_of_the_mean_size": 0.7, "mean_absolute_difference_in_changes_between_members_as_percent_of_their_mean_size": 8.3}, "RPBE against r²SCAN+rVV10": {"on_each_member's_sign": {"agree": 2, "disagree": 0}, "on_each_pair's_order": {"agree": 1, "disagree": 0}, "mean_difference": -1.27, "mean_absolute_difference_as_percent_of_the_mean_size": 60.8, "mean_absolute_difference_in_changes_between_members_as_percent_of_their_mean_size": 66.7}}}, {"quantity": "the reaction energy, in eV", "methods_and_checks": ["A model of a step in thermal atomic layer etching. Materials and reagents are varied systematically, so this pair needn't be a known or workable etch. A star marks what is bound to the surface. Each gas is the one written molecule, though some would condense or form dimers, as those of Al and Ga do strongly. Plane-wave PAW DFT on slabs in the DFT code, with no zero-point terms. A learned potential proposed the structures, r²SCAN+rVV10 converged them, and any other method is a single point on those. This sort missed our check against the temperatures at which chlorosilanes begin to exchange Cl for F on fluoride powders, which tests only an order. Over 14 cases, the path's highest point over the free reagent in r²SCAN+rVV10 put 16 of 22 like pairs (73%) in the measured order, where the mark was 75% and chance gives 50%. No other reagent or sort of surface was tested. Si(CH₃)₄, which doesn't react, lay above SiCl₄ on 5 of the 5 fluorides that have both values, where the mark was 5 of 6. No single step's measured barrier was found. RPBE has no dispersion term, so can put a state that dispersion binds, as it does a large adsorbed molecule, far too high. The methods' agreement is therefore also counted without it. A search with twice the effort and another seed led DFT to a highest saddle or a product over 0.1 eV lower in 8 of 28 repeated cases (by up to 1.19 eV), and to another sort of outcome in 3. On bare oxides alone, it found a lower one in 4 of 7. "], "members": [{"member": "AlCl(CH₃)₂", "note": "F* + AlCl(CH₃)₂ → Cl* + AlF(CH₃)₂. Its own record lists a doubt.", "r²SCAN+rVV10": -0.03, "HSE06-D3(BJ)": -0.04, "rev-vdW-DF2": -0.03, "RPBE": 0.12, "ωB97M-V": -0.04}, {"member": "AlCl₂(CH₃)", "note": "F* + AlCl₂(CH₃) → Cl* + AlFCl(CH₃). Its own record lists a doubt.", "r²SCAN+rVV10": -0.06, "HSE06-D3(BJ)": -0.07, "rev-vdW-DF2": -0.05, "RPBE": 0.1, "ωB97M-V": -0.06}], "agreement": {"margin": 0.03, "all methods but RPBE": {"on_each_member's_sign": {"agree": 1, "disagree": 0, "too_close_to_tell": 1}, "on_each_pair's_order": {"agree": 0, "disagree": 0, "too_close_to_tell": 1}}, "all methods": {"on_each_member's_sign": {"agree": 0, "disagree": 2}, "on_each_pair's_order": {"agree": 0, "disagree": 0, "too_close_to_tell": 1}}, "HSE06-D3(BJ) against r²SCAN+rVV10": {"on_each_member's_sign": {"agree": 1, "disagree": 0, "too_close_to_tell": 1}, "on_each_pair's_order": {"agree": 0, "disagree": 0, "too_close_to_tell": 1}, "mean_difference": -0.01, "mean_absolute_difference_as_percent_of_the_mean_size": 22.2, "mean_absolute_difference_in_changes_between_members_as_percent_of_their_mean_size": null}, "rev-vdW-DF2 against r²SCAN+rVV10": {"on_each_member's_sign": {"agree": 1, "disagree": 0, "too_close_to_tell": 1}, "on_each_pair's_order": {"agree": 0, "disagree": 0, "too_close_to_tell": 1}, "mean_difference": 0.005, "mean_absolute_difference_as_percent_of_the_mean_size": 11.1, "mean_absolute_difference_in_changes_between_members_as_percent_of_their_mean_size": null}, "ωB97M-V against r²SCAN+rVV10": {"on_each_member's_sign": {"agree": 1, "disagree": 0, "too_close_to_tell": 1}, "on_each_pair's_order": {"agree": 0, "disagree": 0, "too_close_to_tell": 1}, "mean_difference": -0.005, "mean_absolute_difference_as_percent_of_the_mean_size": 11.1, "mean_absolute_difference_in_changes_between_members_as_percent_of_their_mean_size": null}, "RPBE against r²SCAN+rVV10": {"on_each_member's_sign": {"agree": 0, "disagree": 1, "too_close_to_tell": 1}, "on_each_pair's_order": {"agree": 0, "disagree": 0, "too_close_to_tell": 1}, "mean_difference": 0.155, "mean_absolute_difference_as_percent_of_the_mean_size": 344.4, "mean_absolute_difference_in_changes_between_members_as_percent_of_their_mean_size": null}}}]}